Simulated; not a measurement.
{"formula": "La4MgTe7", "space_group": "Cm", "property": "band gap under pressure", "method": {"name": "r²SCAN+rVV10, from cells of slightly less and more volume with the shape and atoms relaxed, at 0 K", "program": "dft", "known_error": "In our tests of r²SCAN on nine mostly stiff crystals without moments, the gap's dE/d ln V was on average 1.0 eV from the measured one and its dE/dP 7 meV per GPa, though a soft crystal's error per GPa can be many times that."}, "notes": ["The slopes leave out spin–orbit coupling, which can change them.", "The remaining notes are on the crystal's structure and ground state.", "Without spin–orbit coupling, a narrow gap in r²SCAN+rVV10 of a compound of Sb, Te, Hg or Tl can be too wide as well as too narrow.", "With spin–orbit coupling a gap in r²SCAN+rVV10 is usually too narrow, so it needn't be nearer the real one than the gap without."], "caution": "The crystal's structure or ground state is in some doubt; see the notes after the results.", "structure": {"cell": {"a": 14.666, "b": 4.437, "c": 13.21, "beta": 105.39}, "sites": [["La", "2a", 0, 0, 0], ["La", "2a", 0.1027, 0, 0.4503], ["La", "2a", 0.3085, 0, 0.2224], ["La", "2a", 0.6946, 0, 0.8117], ["Mg", "2a", 0.8714, 0, 0.5808], ["Te", "2a", 0.0287, 0, 0.7722], ["Te", "2a", 0.2691, 0, 0.6629], ["Te", "2a", 0.3359, 0, 0.9658], ["Te", "2a", 0.4631, 0, 0.4903], ["Te", "2a", 0.6614, 0, 0.0648], ["Te", "2a", 0.7305, 0, 0.3725], ["Te", "2a", 0.964, 0, 0.2241]], "relaxed_in": "r²SCAN+rVV10", "starting_structure": "a calculated one from the Alexandria database"}, "values": {"gap_slope_with_pressure_meV_per_GPa": -62.8, "gap_slope_with_log_volume_eV": 2.83, "least_direct_gap_slope_with_log_volume_eV": 2.21, "hydrostatic_bulk_modulus_GPa": 45.1}, "ground_state": {"method": "r²SCAN+rVV10", "program": "dft", "energy_above_hull_meV_per_atom": 63, "band_gap_eV": 0.65, "band_gap_with_spin_orbit_eV": 0.5, "magnetic_order": "none"}, "notes_on_the_results": {"notes": ["With 2% less and more volume (steps of 0.02 in ln V), and the shape and atoms relaxed, the pressure changes by +0.94 and −0.87 GPa, which is a bulk modulus of 45.1 GPa. Each 1% of volume changes a by 0.33%, b by 0.28% and c by 0.39%, and the angles too.", "The r²SCAN+rVV10 gap changes by −58 meV when squeezed and by +55 meV when stretched, so dE/d ln V is 2.83 eV and dE/dP is −62.8 meV per GPa.", "The least direct gap changes by −46 meV when squeezed and by +42 meV when stretched, so its dE/d ln V is 2.21 eV and its dE/dP is −48.9 meV per GPa.", "The remaining notes are on the crystal's structure and ground state.", "The crystal's relaxation moved far from the starting structure."]}, "run_times": {"this_property": ["r²SCAN+rVV10 relaxation in a fixed cell, 7 runs (12 atoms, 120 k-points): from 35 s (1 step) to 1.9 min (5 steps) on 16 vCPUs (Intel Xeon), summing to 8.7 min.", "r²SCAN+rVV10 single point with band energies, 3 runs (12 atoms, 80 k-points): from 27 s (bands at 41 k-points) to 42 s (bands at 37 k-points) on 16 vCPUs (Intel Xeon), summing to 1.7 min.", "Together these used 2.8 vCPU-hours."]}}